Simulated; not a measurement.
{"formula": "CrMn2Fe4", "space_group": "P1", "property": "Bader charges", "method": {"name": "r²SCAN, with Bader's analysis of the density", "program": "our DFT code", "known_error": "In our tests on over 100 crystals, our DFT code's and VASP's mean charges of an element differed by 0.01 e in the median, and by about 0.3 e at most, in perchlorates, where our DFT code's match a calculation with all the electrons."}, "notes": ["Sites are numbered by element in the order of the structure's list, and are given only where an element's atoms differ by 0.05 e or more.", "A Bader charge is not an oxidation state: in a salt it's usually smaller, and in an alloy it also counts how the atoms share the space.", "Our own script averages the atoms' charges, and gives any maximum of the density on a bond between two like atoms of a non-metal or metalloid to those atoms.", "Electrons between the atoms, as in an electride, count as an atom's unless the density has a maximum there.", "The remaining notes are on the crystal's structure and ground state.", "r²SCAN puts the magnetic metals Cr, Fe and Co too low in energy beside many of their compounds, so one that has been made can seem unstable, most of all where that element is among its competing phases.", "r²SCAN can give a metal moments that are too large, or that the real one lacks, and can choose the wrong order."], "caution": "The crystal's structure or ground state is in some doubt; see the notes after the results.", "values": {"mean_charges_e": {"Cr": 0.37, "Mn": 0.14, "Fe": -0.16}, "charges_of_unlike_sites_e": {"Cr1": 0.4, "Cr2": 0.33, "Fe1": -0.11, "Fe2": -0.24, "Fe3": -0.17, "Fe4": -0.15, "Fe5": -0.15, "Fe6": -0.1, "Fe7": -0.19, "Fe8": -0.18}, "mean_basin_volumes_Å3": {"Cr": 11.9, "Mn": 12.3, "Fe": 12.6}}, "structure": {"cell": {"a": 4.898, "b": 5.816, "c": 7.104, "alpha": 65.94, "beta": 75.44, "gamma": 72.09}, "sites": [["Cr", "1a", 0, 0, 0], ["Cr", "1a", 0.2855, 0.6443, 0.5715], ["Mn", "1a", 0.1396, 0.5696, 0.2906], ["Mn", "1a", 0.6922, 0.364, 0.4232], ["Mn", "1a", 0.8534, -0.0767, 0.7142], ["Mn", "1a", 0.8628, 0.431, 0.7115], ["Fe", "1a", 0.1454, 0.0818, 0.2845], ["Fe", "1a", 0.2983, 0.127, 0.5745], ["Fe", "1a", 0.4206, 0.2157, 0.8579], ["Fe", "1a", 0.4211, 0.7088, 0.8648], ["Fe", "1a", 0.574, 0.7926, 0.134], ["Fe", "1a", 0.5699, 0.2903, 0.131], ["Fe", "1a", 0.7023, 0.8748, 0.4177], ["Fe", "1a", 0.9936, 0.4928, 1.0103]], "relaxed_in": "r²SCAN", "starting_structure": "a calculated one from the Alexandria database"}, "ground_state": {"method": "r²SCAN", "program": "our DFT code", "energy_above_hull_meV_per_atom": 85, "magnetic_order": "ferrimagnetic"}, "notes_on_the_results": {"notes": ["The remaining notes are on the crystal's structure and ground state.", "The crystal's relaxation moved far from the starting structure."]}, "run_times": {"this_property": ["Our DFT code, r²SCAN single point with Bader charges (14 atoms, 540 k-points, spin-polarised): 5.7 min on 16 vCPUs (Intel Xeon)."]}}